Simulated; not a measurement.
{"material": "amorphous Al₇₀Sr₃₀ oxide", "family": "amorphous high-κ oxides", "design": {"base": "Al", "second": "Sr", "second_percent": 30, "third": null, "third_percent": 0, "fourth": null, "fourth_percent": 0, "nitrogen": 0}, "nominal_atomic_percent": {"Al": 29.79, "O": 57.45, "Sr": 12.77}, "method": "One cell of this glass, which learned potentials quenched from the melt and DFT then relaxed. One cell's values scatter about the glass's. Springs kept the hot anions from pairing. So fast a quench leaves more disorder than a real glass has, and the composition may really crystallise or unmix. VASP then calculated the cells in r²SCAN+rVV10 at one k-point, without spin. A learned potential proposes how the ions follow a strain or a field, and directions in which it slides are pinned. That can leave one cell's modulus a fifth too high. The moduli are Voigt's averages, an upper bound. Neighbours are counted within 1.32 times the cation's usual distance to its three nearest anions, and their means are over the cations. The mean bond length averages each kind of bond's median. The formation energy is from the elements' crystals and molecules, with no correction. The electrons' responses are plain r²SCAN's. The spectrum is of independent electrons on a finer mesh, with the empty bands raised by HSE06's shift. Tauc's line is fitted where α is 30,000 to 200,000 per cm, and no gap is given where it ends well below the cells' lowest transitions. The index is at 633 nm, from ε∞ in a finite field, with that spectrum's dispersion.", "check_against_measurements": {"summary": "Against measurements on dense films and bulk glasses of oxides and oxynitrides, this method's mean error, and its root-mean-square error in a change, were: density 1% low and 5% (45 cases); Young's modulus 18% low and 21% (29 cases); index 1% high and 3% (34 cases); dielectric constant κ 3% low and 37% (76 cases); Tauc gap 13% low and 23% (31 cases, and 1 with no value). Over amorphous materials of all sorts, they were 1% high and 2% for 50 bond lengths, and 1% high and 13% for 53 coordination numbers. No formation energy or thermal conductivity was compared.", "properties": {"density": {"bar": "met", "least_change_taken_as_resolved": "12%"}, "Young's modulus": {"bar": "missed, with an error in a change of 21% (23% among films), against a bar of 11% and 64% for predicting no change", "least_change_taken_as_resolved": "26%"}, "refractive index": {"bar": "missed, with an error in a change of 4.1% among films, against a bar of 3.5% and 19% for predicting no change", "least_change_taken_as_resolved": "7%"}, "dielectric constant κ": {"bar": "missed, with an error in a change of 37% (45% among films), against a bar of 15% and 90% for predicting no change", "least_change_taken_as_resolved": "57%"}, "Tauc gap": {"bar": "missed, with an error in a change of 23%, against a bar of 9% and 39% for predicting no change", "least_change_taken_as_resolved": "26%"}, "mean bond length": {"bar": "missed, with an error in a change of 2.7% among films, against a bar of 2% and 22% for predicting no change", "least_change_taken_as_resolved": "4%"}, "mean coordination number": {"bar": "missed, with an error in a change of 13% (15% among films), against a bar of 10% and 69% for predicting no change", "least_change_taken_as_resolved": "17%"}}}, "atoms_in_the_cell": {"Al": 30, "O": 58, "Sr": 13}, "density_g_per_cm3": 3.489, "youngs_modulus_gpa": 89.968, "mean_coordination": 5.14, "mean_bond_length_angstrom": 2.118, "formation_energy_ev_per_atom": -3.266, "static_dielectric_constant": 9.776, "refractive_index": 1.672, "tauc_gap_ev": 5.333, "bulk_modulus_gpa": 67.803, "shear_modulus_gpa": 35.175, "electronic_dielectric_constant": 2.746, "hse06_gap_between_levels_at_gamma_ev": 5.205, "failures": [], "structure_from_the_learned_potential": {"cubic_cell_side_angstrom": 11.115, "positions_angstrom": {"Al": [[5.851, 7.401, 4.328], [1.13, 8.993, 10.407], [7.682, 2.444, 3.117], [2.579, 8.932, 8.062], [9.698, 5.602, 2.132], [3.6, 5.311, 4.296], [6.227, 0.213, 8.689], [9.12, 1.903, 8.269], [8.102, 7.56, 6.278], [3.284, 6.744, 6.546], [10.42, 3.865, 10.721], [10.015, 1.262, 5.286], [1.586, 0.457, 1.081], [4.365, 6.196, 1.415], [10.089, 0.975, 10.612], [6.855, 3.146, 7.669], [4.885, 2.634, 5.723], [2.234, 2.53, 9.796], [7.839, 9.622, 10.966], [5.496, 9.119, 6.665], [6.749, 0.608, 1.653], [3.861, 8.38, 0.08], [10.548, 9.694, 5.233], [4.263, 0.452, 10.868], [1.006, 0.206, 7.9], [4.429, 4.172, 8.523], [6.664, 5.314, 2.17], [9.626, 5.06, 8.15], [3.803, 0.87, 7.5], [9.727, 6.987, 10.886]], "O": [[9.65, 10.883, 4.302], [1.8, 7.579, 7.232], [5.041, 7.096, 11.018], [1.137, 9.873, 0.794], [0.002, 1.219, 0.861], [6.996, 8.429, 7.273], [0.485, 1.995, 5.148], [6.177, 4.438, 8.699], [2.643, 1.236, 10.974], [0.514, 8.881, 4.148], [8.355, 7.99, 10.475], [2.731, 10.536, 7.299], [9.375, 10.513, 10.774], [5.652, 10.839, 7.102], [7.427, 6.834, 4.859], [5.675, 9.059, 4.909], [3.499, 3.721, 9.89], [9.491, 8.604, 6.074], [0.188, 10.741, 6.421], [3.531, 5.399, 7.686], [10.567, 0.898, 8.826], [0.959, 9.877, 8.912], [4.19, 8.206, 7.385], [10.609, 4.375, 1.239], [6.606, 2.869, 5.954], [3.9, 1.194, 5.701], [2.183, 5.808, 5.216], [3.022, 7.435, 1.289], [5.668, 6.702, 2.709], [4.585, 2.729, 7.503], [4.585, 0.654, 9.165], [7.244, 1.68, 8.659], [8.042, 1.851, 1.496], [2.72, 8.364, 9.806], [8.668, 3.596, 7.746], [8.144, 5.518, 1.318], [3.261, 5.241, 2.596], [10.257, 5.424, 3.772], [6.356, 1.227, 3.297], [0.011, 7.693, 10.083], [2.159, 1.121, 2.581], [6.912, 10.081, 9.6], [8.76, 6.274, 7.265], [4.544, 6.543, 5.183], [10.237, 7.176, 1.473], [9.321, 2.55, 10.169], [7.402, 10.12, 1.463], [8.978, 1.081, 6.703], [0.842, 3.525, 10.036], [9.7, 5.362, 9.932], [6.987, 4.029, 3.298], [5.402, 4.682, 1.102], [9.059, 2.36, 4.183], [0.102, 4.935, 7.496], [2.111, 1.669, 8.19], [4.209, 10.013, 0.408], [5.499, 1.34, 0.627], [4.004, 3.677, 4.688]], "Sr": [[10.031, 9.795, 2.069], [1.654, 5.875, 9.309], [8.386, 4.551, 5.196], [1.773, 3.521, 6.41], [6.965, 3.277, 10.908], [9.6, 9.496, 8.451], [6.473, 6.99, 9.192], [4.148, 2.794, 2.29], [7.196, 0.027, 5.171], [1.311, 7.007, 2.745], [0.046, 6.696, 5.803], [2.168, 11.052, 4.689], [0.121, 2.744, 2.855]]}}, "structure_relaxed_by_dft": {"cubic_cell_side_angstrom": 11.103, "positions_angstrom": {"Al": [[5.858, 7.41, 4.312], [1.125, 8.979, 10.391], [7.663, 2.446, 3.118], [2.574, 8.926, 8.049], [9.688, 5.596, 2.135], [3.611, 5.315, 4.285], [6.215, 0.213, 8.688], [9.106, 1.888, 8.271], [8.102, 7.555, 6.268], [3.285, 6.745, 6.534], [10.403, 3.853, 10.717], [10.012, 1.24, 5.303], [1.579, 0.459, 1.083], [4.36, 6.191, 1.401], [10.08, 0.963, 10.606], [6.846, 3.132, 7.661], [4.886, 2.628, 5.715], [2.223, 2.529, 9.782], [7.819, 9.607, 10.965], [5.5, 9.118, 6.661], [6.724, 0.609, 1.654], [3.855, 8.373, 0.074], [10.549, 9.68, 5.229], [4.246, 0.452, 10.857], [1.003, 0.208, 7.887], [4.43, 4.171, 8.51], [6.663, 5.326, 2.162], [9.62, 5.047, 8.144], [3.802, 0.867, 7.49], [9.712, 6.969, 10.876]], "O": [[9.645, 10.862, 4.293], [1.801, 7.567, 7.224], [5.045, 7.098, 11.003], [1.127, 9.869, 0.783], [11.098, 1.218, 0.873], [6.999, 8.422, 7.271], [0.48, 2.008, 5.155], [6.179, 4.435, 8.686], [2.63, 1.24, 10.96], [0.528, 8.863, 4.145], [8.345, 7.981, 10.467], [2.724, 10.528, 7.288], [9.355, 10.496, 10.764], [5.647, 10.836, 7.098], [7.432, 6.834, 4.844], [5.686, 9.062, 4.907], [3.483, 3.727, 9.866], [9.5, 8.59, 6.079], [0.187, 10.755, 6.397], [3.537, 5.394, 7.664], [10.559, 0.889, 8.822], [0.956, 9.86, 8.891], [4.184, 8.208, 7.367], [10.594, 4.364, 1.245], [6.609, 2.858, 5.942], [3.894, 1.197, 5.694], [2.193, 5.811, 5.205], [3.001, 7.411, 1.26], [5.662, 6.711, 2.696], [4.597, 2.721, 7.499], [4.569, 0.649, 9.155], [7.234, 1.676, 8.662], [8.023, 1.849, 1.501], [2.719, 8.357, 9.788], [8.665, 3.585, 7.739], [8.142, 5.537, 1.302], [3.265, 5.235, 2.588], [10.242, 5.409, 3.777], [6.314, 1.25, 3.29], [0.002, 7.679, 10.065], [2.158, 1.124, 2.581], [6.882, 10.061, 9.604], [8.758, 6.266, 7.257], [4.547, 6.556, 5.169], [10.241, 7.161, 1.469], [9.309, 2.538, 10.162], [7.381, 10.106, 1.475], [8.958, 1.064, 6.709], [0.835, 3.525, 10.026], [9.683, 5.348, 9.923], [7.003, 4.045, 3.289], [5.405, 4.682, 1.099], [9.032, 2.333, 4.196], [0.11, 4.93, 7.49], [2.106, 1.67, 8.177], [4.176, 10.008, 0.428], [5.484, 1.347, 0.616], [4.009, 3.684, 4.688]], "Sr": [[10.019, 9.763, 2.074], [1.663, 5.867, 9.297], [8.389, 4.535, 5.203], [1.786, 3.528, 6.393], [6.962, 3.284, 10.899], [9.586, 9.462, 8.452], [6.48, 6.963, 9.184], [4.137, 2.792, 2.286], [7.182, 0.061, 5.163], [1.31, 6.982, 2.748], [0.051, 6.685, 5.801], [2.188, 11.027, 4.672], [0.104, 2.73, 2.868]]}}, "run_times": ["melt and quench on the learned potential PET-MAD-S 1.6 (with VASP's single points, to correct its pressure), 6 runs (99 to 101 atoms): 5,069 to 7,021 s each on 4 vCPUs (AMD EPYC).", "r²SCAN+rVV10 relaxation in VASP, 6 runs (99 to 101 atoms): 254 to 1,043 s each on 16 vCPUs (AMD EPYC).", "r²SCAN response to a field in VASP, 4 runs (101 atoms): 676 to 1,457 s each on 16 vCPUs (AMD EPYC, Intel Xeon).", "r²SCAN+rVV10 force constants in VASP, 4 runs (101 atoms): 558 to 735 s each on 16 vCPUs (AMD EPYC).", "r²SCAN+rVV10 elastic constants in VASP, 6 runs (99 to 101 atoms): 928 to 1,459 s each on 16 vCPUs (AMD EPYC).", "HSE06 levels in VASP, 4 runs (101 atoms): 127 to 290 s each on 16 vCPUs (AMD EPYC).", "r²SCAN optical spectrum in VASP, 4 runs (101 atoms): 569 to 758 s each on 16 vCPUs (AMD EPYC)."]}